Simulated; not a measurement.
{"formula": "Ca3Ni4Zn2", "space_group": "C2/m", "property": "Bader charges", "method": {"name": "r²SCAN, with Bader's analysis of the density", "program": "our DFT code", "known_error": "In our tests on over 100 crystals, our DFT code's and VASP's mean charges of an element differed by 0.01 e in the median, and by about 0.3 e at most, in perchlorates, where our DFT code's match a calculation with all the electrons."}, "notes": ["Sites are numbered by element in the order of the structure's list, and are given only where an element's atoms differ by 0.05 e or more.", "A Bader charge is not an oxidation state: in a salt it's usually smaller, and in an alloy it also counts how the atoms share the space.", "Our own script averages the atoms' charges, and gives any maximum of the density on a bond between two like atoms of a non-metal or metalloid to those atoms.", "Electrons between the atoms, as in an electride, count as an atom's unless the density has a maximum there."], "structure": {"cell": {"a": 10.156, "b": 4.116, "c": 8.049, "beta": 102.2}, "sites": [["Ca", "2a", 0, 0, 0], ["Ca", "4i", 0.3756, 0, 0.6227], ["Ni", "4i", 0.0857, 0, 0.6343], ["Ni", "4i", 0.2498, 0, 0.9175], ["Zn", "4i", 0.3226, 0, 0.2248]], "relaxed_in": "r²SCAN", "starting_structure": "a calculated one from the Alexandria database"}, "values": {"mean_charges_e": {"Ca": 1.31, "Ni": -0.81, "Zn": -0.35}, "charges_of_unlike_sites_e": {"Ca1": 1.35, "Ca2": 1.3, "Ni1": -0.94, "Ni2": -0.68}, "mean_basin_volumes_Å3": {"Ca": 14.7, "Ni": 20.2, "Zn": 19.7}}, "ground_state": {"method": "r²SCAN", "program": "our DFT code", "energy_above_hull_meV_per_atom": 0, "magnetic_order": "none"}, "run_times": {"this_property": ["Our DFT code, r²SCAN single point with Bader charges (9 atoms, 576 k-points): 18 s on 16 vCPUs (AMD EPYC)."]}}